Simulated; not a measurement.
{"formula": "KAsSe2", "space_group": "Cc", "property": "an insulator's band gap by Slater's half-occupation idea, a semilocal stand-in for GW", "method": {"name": "the DFT-1/2 method, starting from the crystal as relaxed in r²SCAN+rVV10", "program": "VASP 6.6.1; Quantum ESPRESSO 7.5 for the free atoms' tabulated potentials", "run_in": "PBEsol-1/2", "in_general": "Ferreira, Marques and Teles's method (2008) adds to PBEsol the change in an atom's potential on losing half an electron, cut off to give the widest gap. It is self-consistent, without spin–orbit coupling. Against Tran and Blaha's measured gaps (2017), ours average 0.3 eV too wide for 32 semiconductors (at worst 1.0), and too narrow for five wide-gap oxides (0.5), seven wide-gap halides (1.0), and copper(I) oxide and halides (0.9). Quantum ESPRESSO's atomic code gives that change in the potential, and VASP the levels. Our own scripts trim the change, add it to the PAW data, choose the shells and radii, and find the band edges.", "caveats": ["Its base functional and its rule for d shells were kept here partly because the alternatives overshot measured gaps further, and this crystal may have been among those compared.", "It is sometimes given in P1, a subgroup of this structure's Cc."]}, "values": {"band_gap_in_PBEsol-1/2_in_eV": 2.23, "excess_of_the_least_direct_gap_over_the_band_gap_in_PBEsol-1/2_in_eV": 0.03}, "structure": {"cell": {"a": 7.72, "b": 10.449, "c": 12.673, "beta": 108.74}, "sites": [["K", "4a", 0, 0.028, 0], ["K", "4a", 0.0606, 0.2808, 0.7653], ["As", "4a", 0.014, 0.4275, 0.4419], ["As", "4a", 0.0683, 0.3412, 0.173], ["Se", "4a", 0.3057, 0.4881, 0.2085], ["Se", "4a", 0.3557, 0.2259, 0.004], ["Se", "4a", 0.3409, 0.0529, 0.7416], ["Se", "4a", 0.3773, 0.1285, 0.4764]], "relaxed_in": "r²SCAN+rVV10", "starting_structure": "a calculated one from the Materials Project"}, "notes_on_the_results": {"notes": ["Band gap in PBEsol-1/2, by VASP, on the structure that r²SCAN+rVV10 gave: 2.23 eV, indirect, from a point near k = (0, 0.48, 0) to a point near k = (0.03, 1, −0.16). The least direct gap is 2.26 eV, at the zone-boundary point k = (0, 1, 0). Here k is in the reciprocal axes of the conventional cell.", "In plain PBEsol, the valence top's projection on the atoms' orbitals is 82% Se p. Half an electron was taken from Se 4p.", "The radius was scanned on a coarser k-mesh, where plain PBEsol gives a gap of 1.47 eV. With Se 4p's potential cut off at 1.66, 1.94 and 2.27 Å, the gap is 2.13, 2.24 and 2.10 eV, so 1.92 Å was taken, at the peak of a curve through those.", "With the correction, the projection is 75% Se p and 14% As p at the valence top, and 46% As p and 27% Se p at the conduction bottom.", "Band gap in r²SCAN+rVV10 itself, by our DFT code in the ground state: 1.77 eV, indirect, from a point near k = (0, 0.35, 0) to a point near k = (0.05, 1, −0.21)."]}, "run_times": {"this_calculation": ["VASP, PBEsol-1/2 ground state and band-edge search, with the coarser runs that choose the correction (16 atoms, 24 k-points): 12 min on 16 vCPUs (AMD EPYC)."]}}